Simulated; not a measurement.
{"formula": "Mg2TiO4", "space_group": "P4_122", "property": "core-level shift in X-ray photoemission", "of": {"line": "O 1s", "reference": "IrO₂, in space group 136"}, "method": {"name": "r²SCAN without spin–orbit coupling, with a core electron taken out of one atom in a supercell of 56 atoms, and the valence electrons relaxed (ΔSCF). Our own script subtracts the reference crystal's result", "program": "VASP 6.6.1, with our DFT code and pydefect 0.10.1 for a charged supercell's images", "known_error": "In our tests on 16 lines of oxides with a gap, 11 shifts were 0.4 to 1.5 eV above the measured ones, by 1.1 on average, and the others, which were Ti's and those of the narrow-gap Bi₂O₂Se, were up to 0.8 below them."}, "notes": ["The hole leaves the supercell charged. The screening part includes a correction of +0.65 eV for its periodic images, with the electrons' permittivity of 3.8 to 3.9 that our DFT code gives in r²SCAN.", "Counted from the valence band's top, as the known error's measurements of such crystals are too, a shift tells as much of that top as of the atom's charge. Counted from the Fermi level, as most spectra are, the line would lie higher by up to that top's real distance from the conduction band. The top is r²SCAN's, whose error differs between kinds of state, so a small shift between two crystals with unlike tops may be the functional's.", "The sites of O are numbered as the structure lists them, and a value without a site is the mean over its atoms.", "A positive shift is a higher binding energy than the reference's. The initial-state part is from the level's depth in the ground state, and the screening part is positive where the hole is screened less well than in the reference. Satellites, vibrations and surfaces are left out.", "The level's depth is from the crystal's own cell, and the screening part from two runs of the supercell with the same settings, with the hole and without. There the hole's atom is a species of its own, and the others may have softer PAW files.", "The reference was calculated at its measured structure.", "The remaining notes are on the crystal's structure and ground state.", "In a wide-gap oxide of Ti, V, Nb, Ta, Mo or W, the gap in r²SCAN is typically 0 to 15% below the measured edge of absorption, by our tests."], "values": {"binding_energy_from_the_valence_band_top_eV": 527.66, "binding_energy_shift_eV": -2.34, "initial_state_part_eV": -4.14, "screening_part_eV": 1.8, "binding_energy_from_the_valence_band_top_by_site_eV": {"O1": 527.67, "O2": 527.66}, "binding_energy_shift_by_site_eV": {"O1": -2.33, "O2": -2.34}, "initial_state_part_by_site_eV": {"O1": -4.2, "O2": -4.07}, "screening_part_by_site_eV": {"O1": 1.87, "O2": 1.73}, "counted_from": "the valence band's top", "reference_counted_from": "the Fermi level"}, "structure": {"cell": {"a": 5.978, "c": 8.395}, "sites": [["Mg", "4a", 0, 0.2484, 0], ["Mg", "4c", 0.2521, 0.2521, 0.375], ["Ti", "4b", 0.5, 0.2365, 0], ["O", "8d", 0.0265, 0.2627, 0.7523], ["O", "8d", 0.2607, 0.4831, 0.9834]], "relaxed_in": "r²SCAN", "starting_structure": "a calculated one from the Materials Cloud three-dimensional crystals database, as copied in the data set Massive Atomic Diversity"}, "ground_state": {"method": "r²SCAN", "program": "our DFT code", "energy_above_hull_meV_per_atom": 5, "magnetic_order": "none"}, "run_times": {"this_property": ["Our DFT code, r²SCAN DFPT permittivity and Born charges with their ground state (28 atoms, 36 k-points): 3.6 min on 16 vCPUs (Intel Xeon).", "pydefect, image-charge correction: 1 s on 4 vCPUs (AMD EPYC).", "Its runs, timed or not, include those on its reference."]}}